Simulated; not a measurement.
{"formula": "MgAu4Zn2In", "space_group": "R-3m", "property": "plasma frequency and Fermi velocity", "method": {"name": "r²SCAN", "program": "The DFT code and BoltzTraP2 26.3.1", "known_error": "In our tests on 28 metals, its plasma frequencies missed the measured ones by 13% in the median and were mostly too high, most of all in the magnets Fe and FeSn, at 1.7 and 2.6 times the measured."}, "notes": ["BoltzTraP2 interpolated the bands from 169 irreducible k-points. The sums over the Fermi surface are at 300 K, without spin–orbit coupling. The plasma frequency is Drude's, unscreened. All electrons are taken to have one mean free path λ, which isn't calculated. Correlations that make electrons heavier are left out."], "values": {"plasma_frequency_eV": 8.2, "rms_fermi_velocity_1e5_m_per_s": 13.3, "resistivity_times_mean_free_path_1e-16_ohm_m2": 10.0, "lowest_plasma_frequency_eV": 7.9, "highest_plasma_frequency_eV": 8.34, "resistivity_times_mean_free_path_along_best_axis_1e-16_ohm_m2": 9.7, "resistivity_times_mean_free_path_along_worst_axis_1e-16_ohm_m2": 10.7}, "structure": {"cell": {"a": 4.546, "c": 23.061}, "sites": [["Mg", "3a", 0, 0, 0], ["Au", "6c", 0, 0, 0.1191], ["Au", "6c", 0, 0, 0.3737], ["Zn", "6c", 0, 0, 0.2551], ["In", "3b", 0, 0, 0.5]], "relaxed_in": "r²SCAN", "starting_structure": "a calculated one from the Alexandria database"}, "ground_state": {"method": "r²SCAN", "program": "dft", "energy_above_hull_meV_per_atom": 58, "magnetic_order": "none"}, "notes_on_the_results": {"notes": ["The plasma frequency is 8.34 eV in the ab plane and 7.90 along c, with a root mean square of 8.20. On their own k-mesh, these sums have 0.25 states per eV and atom at the Fermi level.", "The resistivity times λ is 9.70 × 10⁻¹⁶ Ω m² in the ab plane and 10.7 along c, with a harmonic mean of 10.0."]}, "run_times": {"this_property": ["r²SCAN single point with band energies (8 atoms, 392 k-points, bands at 58 k-points): 17 s on 4 vCPUs (AMD EPYC).", "r²SCAN single point with band energies, 2 runs (8 atoms, 392 k-points): 9 s (bands at 169 k-points) and 15 s (bands at 320 k-points) on 16 vCPUs (AMD EPYC).", "BoltzTraP2, band interpolation and Boltzmann transport, 2 runs (8 atoms, 5 bands): 16 s (58 irreducible k-points) and 16 s (169 irreducible k-points) on 4 vCPUs (AMD EPYC).", "Together these used 9.7 vCPU-minutes."]}}